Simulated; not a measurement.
{"material": "amorphous Si₀.₈Sc₀.₂O₁.₆₃N₀.₁₈ on monolayer WSe₂", "family": "amorphous insulators on monolayer channels", "design": {"channel": "WSe2", "host": "Si", "guest": "Sc", "share": 0.2, "nitrogen": 0.1}, "what": "one cell of amorphous Si₀.₈Sc₀.₂O₁.₆₃N₀.₁₈", "formula": "Sc8N8O66Si33", "method": "Quenched from the melt with the learned potential PET-MAD, which also gave the vibrations, and relaxed with its cell in r²SCAN (our DFT code). The gap with vibrations is from one snapshot, so its difference from the gap at rest is noisy. A gap is at Γ. It passes over one filled level for every 20 anions, and up to as many empty ones that are spread over fewer than ten atoms. The optical permittivity is from r²SCAN in VASP.", "check_against_measurements": {"summary": "This method failed its check, against 20 barriers for holes by photoemission on MoS₂ and WS₂ of one or more layers. A change of insulator was 1.31 eV off (root mean square), where 0.5 was allowed and predicting no change gives 1.28. The values were 1.0 eV off, and the worst, one each of TiO₂ and ZnO, 2.5 eV. Three changes of channel on silica were 0.95 eV off, against 0.57. Six conduction edges by internal photoemission were from 0.4 eV too low to 1.4 eV too high. These figures are from before hydrogen was tethered to the anions in the melt. The channel's gap, which the barrier for electrons subtracts, is unchecked, as are the density, the permittivity and the bonds.", "properties": {}}, "caveats": ["By our own rule, a cell is partly crystallised if its cations' strongest Bragg peak is over half a perfect crystal's. Glassy ones have 0.15 to 0.4 of it, and some lie between.", "The hybrid's gaps of these glasses can miss those of real films by about 2 eV either way. Silica's is 9.9 eV against a measured 8.9 (Afanas'ev and Stesmans, 2000)."], "quench_ps": 13.8, "partly_crystallised": false, "density_g_cm3": 2.514, "optical_permittivity_zz": 2.521, "gap_ev": {"r2scan": 4.735, "hse06": 6.037, "dielectric_dependent_pbe0": 8.37, "dielectric_dependent_pbe0_with_vibrations": 7.982}, "cations": {"Sc": {"anions_around": 5.875, "median_bond_angstrom": 2.133}, "Si": {"anions_around": 4.061, "median_bond_angstrom": 1.638}}, "largest_force_left_ev_angstrom": 0.04, "structure_from_learned_potential": {"lattice_angstrom": [[11.784, 0.0, 0.0], [0.0, 11.784, 0.0], [0.0, 0.0, 11.784]], "sites_fractional": [["Si", 0.6674, 0.2325, 0.3709], ["Si", 0.8567, 0.8907, 0.2505], ["Si", 0.842, 0.2335, 0.9345], ["Sc", 0.7534, 0.4883, 0.4619], ["Si", 0.2035, 0.0844, 0.4549], ["O", 0.6101, 0.504, 0.3581], ["O", 0.9298, 0.9923, 0.3152], ["O", 0.5244, 0.838, 0.3745], ["Si", 0.803, 0.652, 0.2623], ["O", 0.4149, 0.0088, 0.062], ["O", 0.896, 0.7598, 0.2607], ["O", 0.4046, 0.476, 0.3346], ["Si", 0.3245, 0.734, 0.9433], ["O", 0.3934, 0.0082, 0.7857], ["O", 0.4322, 0.5196, 0.0688], ["O", 0.1862, 0.3467, 0.2664], ["O", 0.1954, 0.8109, 0.1746], ["O", 0.0242, 0.861, 0.0295], ["O", 0.2176, 0.8152, 0.9479], ["Sc", 0.4715, 0.9651, 0.4743], ["O", 0.9712, 0.6983, 0.7245], ["Si", 0.6846, 0.6447, 0.6527], ["Sc", 0.4943, 0.6319, 0.4075], ["Si", 0.5864, 0.7908, 0.2619], ["O", 0.8328, 0.9145, 0.1183], ["O", 0.1249, 0.5352, 0.6938], ["Si", 0.7976, 0.4579, 0.8137], ["N", 0.2155, 0.2323, 0.7609], ["O", 0.0665, 0.2037, 0.14], ["Si", 0.7558, 0.6393, 0.0027], ["O", 0.1274, 0.8275, 0.3692], ["Si", 0.4041, 0.6314, 0.1467], ["Si", 0.8561, 0.0492, 0.6476], ["O", 0.2909, 0.3975, 0.6128], ["O", 0.6292, 0.6884, 0.966], ["O", 0.4991, 0.3637, 0.4906], ["N", 0.7554, 0.0865, 0.745], ["Si", 0.5182, 0.4031, 0.3577], ["O", 0.7272, 0.5255, 0.7117], ["Si", 0.1568, 0.8728, 0.0597], ["O", 0.5379, 0.0106, 0.6334], ["Si", 0.8911, 0.8626, 0.0046], ["O", 0.9551, 0.1414, 0.6587], ["Si", 0.5406, 0.6707, 0.8609], ["Si", 0.2886, 0.2643, 0.6433], ["N", 0.119, 0.998, 0.5346], ["O", 0.1847, 0.7843, 0.5797], ["O", 0.9029, 0.9205, 0.6792], ["N", 0.7698, 0.3128, 0.8303], ["Si", 0.1717, 0.2163, 0.2323], ["Si", 0.2046, 0.7313, 0.2917], ["O", 0.6893, 0.7144, 0.3114], ["O", 0.2817, 0.6169, 0.2007], ["O", 0.4932, 0.5414, 0.8579], ["O", 0.2896, 0.6025, 0.9221], ["O", 0.7693, 0.5245, 0.93], ["Si", 0.9069, 0.7885, 0.6424], ["O", 0.3021, 0.1726, 0.9594], ["O", 0.2874, 0.1645, 0.1769], ["O", 0.6448, 0.2772, 0.6404], ["O", 0.7513, 0.132, 0.9629], ["O", 0.6225, 0.6109, 0.5379], ["O", 0.5813, 0.1604, 0.4612], ["N", 0.8576, 0.558, 0.3501], ["O", 0.5993, 0.862, 0.1504], ["Si", 0.1023, 0.862, 0.498], ["O", 0.5714, 0.2945, 0.2894], ["O", 0.5027, 0.6735, 0.2338], ["Si", 0.8124, 0.0351, 0.38], ["Si", 0.6844, 0.2159, 0.7571], ["Si", 0.3035, 0.0855, 0.0652], ["N", 0.4228, 0.2058, 0.637], ["O", 0.9302, 0.4794, 0.7849], ["O", 0.1907, 0.0048, 0.0583], ["O", 0.146, 0.1365, 0.3423], ["O", 0.7448, 0.9223, 0.3312], ["O", 0.8986, 0.3171, 0.0325], ["Sc", 0.2293, 0.4949, 0.3195], ["Si", 0.2211, 0.5145, 0.5969], ["Si", 0.7402, 0.0203, 0.8768], ["Si", 0.2445, 0.2774, 0.8937], ["O", 0.8514, 0.9425, 0.9014], ["O", 0.2089, 0.1935, 0.549], ["O", 0.7402, 0.3258, 0.4358], ["O", 0.9766, 0.7921, 0.5198], ["O", 0.8482, 0.7355, 0.9729], ["N", 0.4385, 0.7732, 0.8656], ["O", 0.7796, 0.7403, 0.6253], ["O", 0.7674, 0.6116, 0.135], ["O", 0.9291, 0.5433, 0.5691], ["O", 0.3215, 0.613, 0.6011], ["O", 0.7525, 0.1411, 0.3166], ["Si", 0.5354, 0.2521, 0.5588], ["Sc", 0.11, 0.1096, 0.6783], ["Sc", 0.5157, 0.8929, 0.0117], ["Si", 0.0259, 0.2545, 0.0198], ["O", 0.4083, 0.8222, 0.5778], ["O", 0.1315, 0.3213, 0.9627], ["O", 0.1542, 0.5152, 0.4771], ["O", 0.395, 0.7441, 0.0655], ["N", 0.3154, 0.7068, 0.3934], ["O", 0.5625, 0.1692, 0.809], ["O", 0.5991, 0.7099, 0.7406], ["Si", 0.3852, 0.503, 0.9379], ["Sc", 0.9982, 0.6181, 0.4245], ["O", 0.9701, 0.1723, 0.9175], ["O", 0.625, 0.9464, 0.8887], ["Sc", 0.4796, 0.8732, 0.7273], ["Si", 0.9897, 0.5619, 0.6916], ["Si", 0.4734, 0.1005, 0.7261], ["Si", 0.305, 0.7356, 0.5335], ["O", 0.3366, 0.3829, 0.9011], ["O", 0.1094, 0.6264, 0.2971], ["O", 0.3306, 0.0351, 0.4364], ["O", 0.8117, 0.0454, 0.5157]]}, "structure_after_r2scan": {"lattice_angstrom": [[11.75, -0.202, -0.436], [-0.202, 11.567, -0.279], [-0.436, -0.279, 11.954]], "sites_fractional": [["Si", 0.6512, 0.2259, 0.38], ["Si", 0.8578, 0.8926, 0.2474], ["Si", 0.8512, 0.2376, 0.9311], ["Sc", 0.7622, 0.492, 0.4638], ["Si", 0.2, 0.0822, 0.4492], ["O", 0.6123, 0.5, 0.36], ["O", 0.9162, 0.9949, 0.3359], ["O", 0.5391, 0.8539, 0.3795], ["Si", 0.7954, 0.6458, 0.2628], ["O", 0.4372, 0.0204, 0.0639], ["O", 0.8871, 0.7591, 0.2532], ["O", 0.4067, 0.4814, 0.3357], ["Si", 0.3209, 0.7287, 0.9371], ["O", 0.3912, 0.016, 0.7832], ["O", 0.4342, 0.5265, 0.0683], ["O", 0.1945, 0.3387, 0.2729], ["O", 0.1833, 0.8062, 0.1784], ["O", 0.0276, 0.8736, 0.0209], ["O", 0.2085, 0.7997, 0.948], ["Sc", 0.4709, 0.9686, 0.4825], ["O", 0.9855, 0.7098, 0.7272], ["Si", 0.6851, 0.6495, 0.6595], ["Sc", 0.5073, 0.6392, 0.3994], ["Si", 0.6057, 0.8083, 0.2727], ["O", 0.8488, 0.931, 0.1208], ["O", 0.126, 0.5402, 0.6901], ["Si", 0.8048, 0.4643, 0.8129], ["N", 0.2141, 0.2259, 0.7557], ["O", 0.0841, 0.191, 0.1257], ["Si", 0.7514, 0.639, 0.0071], ["O", 0.1055, 0.7995, 0.3698], ["Si", 0.4007, 0.6394, 0.1461], ["Si", 0.8477, 0.05, 0.6479], ["O", 0.2867, 0.4019, 0.6226], ["O", 0.6302, 0.6941, 0.9614], ["O", 0.4939, 0.3649, 0.4909], ["N", 0.7539, 0.0841, 0.7452], ["Si", 0.5136, 0.4011, 0.3614], ["O", 0.7284, 0.529, 0.7132], ["Si", 0.1603, 0.8649, 0.0596], ["O", 0.5353, 0.0191, 0.6422], ["Si", 0.8927, 0.8684, 0.0074], ["O", 0.9402, 0.1535, 0.6417], ["Si", 0.5354, 0.6706, 0.8557], ["Si", 0.2837, 0.266, 0.6449], ["N", 0.1095, 0.9989, 0.5186], ["O", 0.1903, 0.7917, 0.5745], ["O", 0.9204, 0.9342, 0.683], ["N", 0.7811, 0.3165, 0.8282], ["Si", 0.1858, 0.2071, 0.228], ["Si", 0.1983, 0.7207, 0.286], ["O", 0.6884, 0.7062, 0.3209], ["O", 0.28, 0.6158, 0.1956], ["O", 0.4905, 0.5372, 0.8564], ["O", 0.2888, 0.5919, 0.9133], ["O", 0.7735, 0.5263, 0.9296], ["Si", 0.9141, 0.7956, 0.6479], ["O", 0.2982, 0.162, 0.9594], ["O", 0.3064, 0.1691, 0.18], ["O", 0.6429, 0.2774, 0.6419], ["O", 0.7579, 0.1365, 0.9598], ["O", 0.6288, 0.617, 0.5373], ["O", 0.565, 0.1559, 0.4653], ["N", 0.8581, 0.5546, 0.3467], ["O", 0.6069, 0.8534, 0.1491], ["Si", 0.0963, 0.8567, 0.4941], ["O", 0.5553, 0.2848, 0.2956], ["O", 0.4996, 0.6879, 0.2382], ["Si", 0.7937, 0.0245, 0.3876], ["Si", 0.6867, 0.2178, 0.7556], ["Si", 0.3202, 0.0861, 0.0682], ["N", 0.4179, 0.2123, 0.6393], ["O", 0.9353, 0.4929, 0.7845], ["O", 0.2147, 0.9927, 0.0681], ["O", 0.1539, 0.1229, 0.3275], ["O", 0.735, 0.9093, 0.3127], ["O", 0.9202, 0.3215, 0.0309], ["Sc", 0.2327, 0.4955, 0.3216], ["Si", 0.219, 0.518, 0.5982], ["Si", 0.7368, 0.0204, 0.8727], ["Si", 0.2483, 0.2679, 0.8917], ["O", 0.8399, 0.9341, 0.9012], ["O", 0.2006, 0.1976, 0.5416], ["O", 0.7331, 0.3226, 0.4453], ["O", 0.9714, 0.7909, 0.5247], ["O", 0.8504, 0.7347, 0.9931], ["N", 0.4321, 0.7712, 0.863], ["O", 0.7818, 0.7516, 0.6474], ["O", 0.7486, 0.6053, 0.135], ["O", 0.9252, 0.5498, 0.5672], ["O", 0.32, 0.6197, 0.6038], ["O", 0.7284, 0.1276, 0.3286], ["Si", 0.5262, 0.2547, 0.5611], ["Sc", 0.0954, 0.1105, 0.6605], ["Sc", 0.5222, 0.8926, 0.0142], ["Si", 0.0404, 0.2521, 0.0137], ["O", 0.4173, 0.8241, 0.5777], ["O", 0.1435, 0.3203, 0.9599], ["O", 0.1518, 0.5135, 0.4748], ["O", 0.3913, 0.749, 0.063], ["N", 0.3101, 0.7057, 0.3927], ["O", 0.5685, 0.1799, 0.812], ["O", 0.5936, 0.7071, 0.7412], ["Si", 0.3891, 0.4993, 0.9366], ["Sc", 0.0074, 0.6172, 0.4181], ["O", 0.9722, 0.1696, 0.9095], ["O", 0.6168, 0.9474, 0.8791], ["Sc", 0.4828, 0.8823, 0.7372], ["Si", 0.9923, 0.5698, 0.6907], ["Si", 0.4698, 0.1098, 0.7282], ["Si", 0.3072, 0.7374, 0.5316], ["O", 0.3486, 0.3701, 0.902], ["O", 0.1053, 0.6072, 0.2842], ["O", 0.3255, 0.0314, 0.4444], ["O", 0.7856, 0.0206, 0.5203]]}, "run_times": ["r²SCAN and HSE06 on the channel in our DFT code, 2 runs (3 to 12 atoms): 24 to 45 s each on 16 vCPUs (AMD EPYC, Intel Xeon).", "melt, quench and vibrations of the glass with PET-MAD, 6 runs (115 atoms): 2,435 to 3,350 s each on 4 vCPUs (AMD EPYC).", "r²SCAN relaxation of the glass in our DFT code, 6 runs (115 atoms): 192 to 335 s each on 16 vCPUs (AMD EPYC, Intel Xeon).", "levels of the glass in our DFT code, once with HSE06 and twice with dielectric-dependent PBE0, 6 runs (115 atoms): 290 to 438 s each on 16 vCPUs (AMD EPYC, Intel Xeon).", "melt and quench of the film with PET-MAD, 16 runs (152 atoms): 2,594 to 3,321 s each on 4 vCPUs (AMD EPYC).", "relaxation of the sheet on the film with PET-MAD and D3, 16 runs (188 atoms): 354 to 867 s each on 4 vCPUs (AMD EPYC, Intel Xeon).", "r²SCAN+rVV10 relaxation of the stack in our DFT code, 16 runs (188 atoms): 85 to 270 s each on 16 vCPUs (AMD EPYC, Intel Xeon)."]}